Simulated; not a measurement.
{"formula": "Ge8Te7Se", "space_group": "R3m", "property": "a calculation that gave no result", "of": {"calculation": "a search for hops in a learned potential", "settings": {"ion": "Ge", "by": "interstitial"}}, "method": {"name": "a search for hops in a learned potential, for the crystal as relaxed in r²SCAN+rVV10", "program": "UPET 0.3.1, and the DFT code"}, "caution": "The crystal's structure or ground state is in some doubt; see the notes after the results.", "structure": {"cell": {"a": 8.284, "c": 21.624}, "sites": [["Ge", "3a", 0, 0, 0], ["Ge", "3a", 0, 0, 0.4993], ["Ge", "9b", 0.1585, 0.8415, 0.8318], ["Ge", "9b", 0.1654, 0.8346, 0.334], ["Te", "3a", 0, 0, 0.2663], ["Te", "9b", 0.1665, 0.8335, 0.0991], ["Te", "9b", 0.1666, 0.8334, 0.5991], ["Se", "3a", 0, 0, 0.7716]], "relaxed_in": "r²SCAN+rVV10", "starting_structure": "an ordered model of a disordered alloy, made by putting other elements into a structure from the Materials Project or the Crystallography Open Database and relaxing it with the learned potential PET-OMat"}, "ground_state": {"method": "r²SCAN+rVV10", "program": "dft", "energy_above_hull_meV_per_atom": 37, "magnetic_order": "none"}, "notes_on_the_results": {"notes": ["No barrier is given for interstitial Ge, since the search in the learned potential failed to reach the saddle of a hop that may decide the barrier, and a second search, in PET-OMat, gave no sound path either. So DFT had no sound path to calculate. The search ran in the learned potential PET-MAD, in a supercell of 64 atoms that repeats every 12.0 Å, with the crystal's lattice held. The interstitial and its saddles were then relaxed again in a cell of 256 atoms (20.4 Å), whose energies are given. The potential has no notion of charge. The interstitial can rest in several forms. Form A is at (0.33, 0.67, 0.50), with 1 Se at 2.41 Å and 3 Te at 3.33 Å (1 atom of Se has moved 1.1 Å). Form B, which is 0.23 eV higher, is at (0.15, 0.58, 0.39), with 1 Se at 2.38 Å and 3 Te at 3.26 to 3.40 Å. Form C, which is 0.48 eV higher, is at (0.02, 0.04, 0.69), with 1 Se at 2.43 Å and 3 Te at 3.14 to 3.40 Å. Form D, which is 0.61 eV higher, is at (0.01, 0.50, 0.35), with 1 Te at 2.66 Å, 2 more Te at 3.14 Å, 1 Se at 3.16 Å and 3 Ge at 2.66 Å. Energies are counted from the interstitial's lowest form. The interstitial's lowest hops are one from form B to form D, of 1.37 Å, with its saddle at 0.66 eV (0.48 in the smaller cell); one from form A to form B, of 2.67 Å, at 0.74 eV; one from form B to form B, of 6.01 Å along a, at 0.97 eV; one from form D to form D, in which 2 atoms move together, by 2.46 and 2.46 Å, at 1.01 eV; one from form A to form D, in which 2 atoms move, but not in step, by 5.34 and 2.27 Å, at 1.22 eV. Of 33 candidate hops, 11 were followed to a saddle. As the potential relaxes them, without DFT, the hops that it followed to a saddle cross the crystal in the ab plane at 0.97 eV, which is at best an upper limit. That figure doesn't count as a value. Halfway along, and roughly relaxed by the potential in the smaller cell, one hop whose saddle wasn't reached lies at 0.47 eV. The search broke down there, so that is no result. Its band had its highest image at 12.57 eV when given up, which is no result either. The search was then repeated with PET-OMat as the potential. As the potential relaxes them, without DFT, the hops that it followed to a saddle cross the crystal in the ab plane at 0.74 eV, which fails a check and may be far off. That figure doesn't count as a value. Halfway along, and roughly relaxed by the potential in the smaller cell, one hop whose saddle wasn't reached lies at 0.44 eV. The search broke down there, so that is no result. Its band had its highest image at 4.00 eV when given up, which is no result either. Every barrier, place, length and energy here, but the perfect crystal's, comes from structures that the learned potential relaxed and DFT didn't. Fixed settings of the search for hops, unless a run says otherwise: BFGS relaxes the defect's forms to 0.015 eV/Å or for 150 steps, whichever comes first. Each hop is first relaxed halfway along, in up to 5 of the roomiest ways past the atoms in between. Only hops that may bear on a barrier, and a few more, get a band, by one of those ways. Another way gets one only if its middle lies below that band's top, so a lower way can be missed. A band starts with 5 to 9 images between its ends, and has springs of 1 eV/Å² and the improved tangent. FIRE moves it to 0.3 eV/Å or for 25 steps, and then, with its top image climbing and looser limits for the others, to 0.04 eV/Å or for 80 steps. A band that passes a resting place is split there. A top image that hasn't settled is then moved on its own, by BFGS. A hop is given up if its ends relax to other places, if over 0.12 eV/Å is left on its top image, or if an atom jumps over 2.2 Å between images. In a larger cell BFGS relaxes each form and saddle to 0.01 eV/Å or for 110 steps, with a saddle kept from moving along its band. Any band still running 120 minutes into the search is stopped, and so is any relaxation at 180 minutes. Within one search, any second potential only recalculates the energies, with no atom moved, and its figures aren't given here.", "The remaining notes are on the crystal's structure and ground state.", "In r²SCAN+rVV10, a gap as narrow as this crystal's is often half the real one, or less."]}, "run_times": {"this_calculation": ["The learned potential PET-MAD, relaxations and nudged elastic bands for an interstitial's hops, then single points of the smaller cell in PET-OMat (65 atoms, at least 11 paths, minima and saddles relaxed again with 257 atoms): 66 min on 16 vCPUs (AMD EPYC).", "The learned potential PET-OMat, relaxations and nudged elastic bands for an interstitial's hops, then single points of the smaller cell in PET-MAD (65 atoms, at least 29 paths, minima and saddles relaxed again with 257 atoms): 74 min on 16 vCPUs (AMD EPYC).", "Together these used 37 vCPU-hours."]}}